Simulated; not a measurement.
{"film": "Mo5Si3", "face": "Mo₅Si₃(110)", "precursor": "MoI4", "co_reactants": ["SiH4"], "about": "A calculated cycle of thermal atomic layer deposition (ALD), in growth on one face of the film itself, so it says nothing of nucleation on another material. Its values are calculated, and use a measurement only where they say so. The precursor and the process may never have been tried, and volatility wasn't calculated. * marks an adsorbed species, (g) a gas and (s) a solid. Formulas show which atoms are joined, and no multiple bonds.", "caveat": "In rev-vdW-DF2's tests of this slab with Cl, CO and an adatom, a finer k-mesh than the energies' moved an energy of adsorption by up to 0.01 eV (0.7%), a wider cell (where the site was the same) by 0.010 eV (0.5%), and more held layers by 0.11 eV (5.8%), where the percentages are of those energies' mean size.", "series": ["Thermal ALD on Mo₅Si₃(110) with SiH4, in which the metal's precursor changes", "Thermal ALD on Mo₅Si₃(110) from MoI4, in which the co-reactant changes", "Thermal ALD from MoI4 and SiH4, in which the film or its face changes"], "conditions": "MoI4 at 10 Pa for 2 s, then SiH4 at 100 Pa for 10 s, each followed by 5 s in vacuum.", "method": {"slab": "The slab was cut from the crystal at rev-vdW-DF2's lattice (a = 9.661, c = 4.905 Å), and is 6.8 Å thick, with its lowest 39% of atoms held and Si outermost. In rev-vdW-DF2 it had the lowest surface energy of 18 endings of 3 low-index faces that aren't polar, each in its smallest cell, at chemical potentials midway between those of the film's equilibria with its two neighbouring solids.", "dft": "Plane-wave PAW DFT in our DFT code. Each adsorbed fragment and each step was calculated alone on a slab about 11 to 14 Å wide. Learned potentials proposed poses and paths, and rev-vdW-DF2 gave the structures and the adsorbates' harmonic vibrations. r²SCAN+rVV10, optB88-vdW and RPBE are single points on those. optB88-vdW is close kin to rev-vdW-DF2, so their agreement shows little. RPBE has no dispersion, and can leave a molecule unbound on those structures, which acts as a false barrier to its landing, so its kinetics means little for bulky precursors.", "network": "The steps were listed by rule: the loss of each ligand, the scissions of small fragments, chosen transfers of H and of ligands, and the ways to volatile products. A step outside that list may be faster. A metal complex or silane that any of our cycles doses is taken only in the pose in which it lands, even where a step makes it on the face. Some have a form that is lower by 0.2 to about 2 eV, so such a step can be far too slow.", "rates": "Harmonic transition-state theory, on the adsorbates' own modes less a saddle's lowest, with those under 50 cm⁻¹ raised to that, and ideal gases with their full entropy. There's no tunnelling, and equivalent paths count once. Diffusion and a molecule's landing in its adsorbed state are assumed to have no barrier. An atom joins or leaves a solid, with no barrier, as a bare adatom. On a flat face a lone one usually lies well above the solid, so the last ligand may leave more easily at a real step or island. A metal atom can also do so with one of the face's O, as at a kink, and in a further run with one halogen. Either can give etching, which may or may not be real. Where DFT's layers of a compound film's own elements, or of Al or Zn, gather into islands, atoms also pass straight between those and the solids, which can speed etching as well as growth, though a step's values are a lone adatom's. Other atoms first have to leave theirs.", "simulation": "Our own mean-field rate equations, with 15 sites a nm² and nothing fitted to measurements, ran from the clean face for up to 100 cycles. Residues can go on building up for thousands, so even a growth that isn't marked as still changing may later fall, or stop. By-products never return, one with a metal, Si or B but no C or H leaves no faster than its vapour pressure in that functional allows (where it isn't also a reactant, and the calculated solids and 100 Pa of O2 can make it up; RPBE's is often many powers of ten above the others', and can give false etching), and the face keeps its structure. In a cycle, residues stay on top and block the face, and a solid that their chemical potentials favour is only noted. The precursor was also run by itself, on the steps that all its cycles on this face share, and once more with its metal's carbides, nitrides, oxides and phosphides free to grow and one atomic layer of the film within reach. Any carbon of its own can also become graphite, with no barrier, in a third such run, and in no other. In those three its own O, and its N except on a nitride, are crowded as its other fragments are. No other solid has a surface of its own, so the model can miss the growth of an oxide that ends a real window. The cycles ended sooner only where they repeated exactly, or were very slow to integrate. Any others are marked as still changing if their deposit varied by over 5% plus 0.005 atoms a nm² in the last 30, unless they swing. A swing's mean can depend on the time steps. The metal and each calculated compound of the film's two elements can grow, with no barrier to nucleation or to mixing, though a bare metal atom reaches a compound only through its pure solid, and one atomic layer of the earlier film can react in each cycle, or in the whole of a reactant's run by itself. Many windows rest on that depth. Si or B that nothing takes up stays adsorbed, so its dose limits itself by assumption. Bare foreign adatoms that are under 1e-20 a site name no solid, unless the face also holds islands of them, or bare carbon chains.", "crowding": "A fragment's binding weakens as in DFT's layers of it, or of one with the same two or more atoms other than H, and steeply beyond the densest, which a small cell can make too sharp for a large ligand. Any other, and NH3, is raised by the layer's spreading pressure times its van der Waals footprint, and if it's volatile by at most its binding. Any attraction in DFT's layers is left out, unless single atoms gather into islands. A gas with a calculated vapour pressure counts as volatile above 1e-4 Pa, a sharp switch that can itself start or stop the growth. Only this cycle's own layers lend their curves, so another cycle on this face may crowd the same fragment differently. A molecule that may lie on top of the layer takes almost no room, so one that evaporates slowly can pile up past a layer. A metal complex's saddle is raised as its reactants are, and any other by the mean of its two sides. There are no hydrogen bonds between unlike species, so NH3 and H2O are hindered too much. In 5678 of our rev-vdW-DF2 calculations of a fragment or a saddle in a layer of another, made after this rule was chosen, the mean rise was 0.52 eV, and 0.80 eV by this rule, whose mean error was 0.50 eV (77% of the rises' mean size). 40% of those layers were of O, CO, Cl or F, and 75% on pure metals. A full layer can jam, since a step's products need their whole size in it, which can give a false lack of growth. Growth can be very sensitive to those sizes: making one residue 7% smaller cut one cycle's a hundredfold, and giving fragments that differ only in H their own sizes, in place of one, moved some onsets by over 200 K, in several functionals alike. The model also assumes that H crowds only H, that bare metal atoms crowd only each other, that a co-reactant's own O, N, halogen, Si, B, Al or Zn species crowd only each other (but for O beside a halide or oxide precursor), and that all the rest crowd each other. In DFT's layers those groups do crowd each other. The assumption stands in for a real layer's defects and for reactions on top of it, so the groups' amounts can add up to more than a real face holds. One further run has a single group."}, "checks_against_measurements": ["This model missed our pass mark against published processes (70% of each outcome right, and temperatures within 50 K, better than guessing their median and 75% in order). So did an earlier version, whose cases guided its changes. It ran at its own doses, on flat faces, and is fitted to no case, but wasn't built blind to any. Growth counted, self-limited or not, at any temperature that the paper tried, unless one foreign solid stayed favoured. The figures are rev-vdW-DF2's. Its new cases are too few for a pass. Of 6 processes that grew the metal, it grew it in 3, but all of those are just old cases with one more dose. In 6 that grew an oxide or a nitride, it grew no metal, but nothing else either. For 7 precursors, its temperatures of decomposition were a mean 219 K from the published ones (42% of the absolute temperature; +162 K with its sign), or 120 K (23%; +40 K) if their carbon can become graphite, against 85 K for guessing their median. Many of the published ones are only upper bounds, and one is disputed. On the old cases, which are no test of the changes, it grew the metal in 19 of the 24 that did (RPBE in 4, and rev-vdW-DF2 in 2 if every adsorbate crowds every other), and wrongly in 3 of the 11 that didn't. It was off by 78 K (16%; +58 K) in 18 lowest reported temperatures of growth, against 47 K for guessing, and by 267 K (50%; +255 K) in 8 of decomposition, or 126 K (24%; +37 K) with graphite, against 86 K. Temperatures outside 50 to 650 °C count as those ends, and without graphite 9 of the 15 precursors didn't decompose below 650 °C. Most of the processes that grew the metal burn the ligands of Ru, Rh or Ir, and none confirms the model's growth from a chloride, or of a silicide or an aluminide.", "The model also missed our pass mark on published processes for Co, Cu, Ni, Pt, W and four nitrides, with no silicide or aluminide among them. They were listed beforehand, but the model was then changed after runs on closely related cycles, and a few weren't calculated. In rev-vdW-DF2 it grew the metal in 13 of 15 that did (7 if every adsorbate crowds every other, and 4 in RPBE), though two of those were only a Cu precursor's own decomposition. The count stayed at 13 until more of nitrogen's steps were added, which made it 14, but that came after these results had been seen, so the gain is no test. It grew the metal in just 2 of 12 more that had been set aside as poorer tests. It grew a conducting nitride in 2 of 10 that did, and only from 450 °C. Of 28 that gave an oxide, another nitride or nothing, it wrongly grew the conductor in 11 (4 with that crowding), and nothing in 14. With O₂ or O₃ as the only co-reactant, all 12 processes of Co, Cu, Ni and W really gave oxides, but it gave the metal in 7. It was off by a mean 122 K (23% of the absolute temperature; +89 K with its sign) in 11 lowest reported temperatures of growth, most of all on the nitrides, against 79 K for guessing their median. In 11 temperatures of decomposition, many only bounds and none on Cu or Ni, it was off by 264 K (51%; +264 K), or 135 K (26%; +84 K) with graphite, against 66 K. Those figures count as 650 °C the 2 that didn't grow below that, and the 7 that didn't decompose (1 with graphite).", "Against the tabulated enthalpies of 26 whole reactions of 12 precursors (halides, carbonyls and RuO₄), for each molecule of precursor, the mean absolute error was 1.57 eV (47% of the mean size) in rev-vdW-DF2, 1.59 (47%) in r²SCAN+rVV10, 1.94 (57%) in optB88-vdW and 1.76 (52%) in RPBE. Every one was too far uphill in every method, so the methods' spread doesn't show this error. VASP repeated three of them in all but RPBE, and was a further 0.05 to 0.36 eV uphill (2% to 13% of the error). In rev-vdW-DF2, 93 differences between them of over 0.3 eV (5.1 on average) were 15% off, and 95% had the right sign. So rev-vdW-DF2 missed our pass mark (0.5 eV and 15%). For 3 that burn two precursors' ligands, the mean absolute error was 5.53 eV (8.9% of the mean size) in rev-vdW-DF2, 4.46 (7.1%) in r²SCAN+rVV10, 5.67 (9.1%) in optB88-vdW and 4.88 (7.8%) in RPBE. So rev-vdW-DF2 missed our pass mark (the same).", "Against 15 barriers of small molecules on Ru, Rh, Ir and NiAl, derived from measurements (three are those of functionals that match molecular beams, one of them RPBE), the mean absolute error was 0.41 eV (46% of the mean size) in rev-vdW-DF2, 0.50 (55%) in r²SCAN+rVV10, 0.35 (39%) in optB88-vdW and 0.16 (18%) in RPBE. On average rev-vdW-DF2 put the 7 from the gas 0.56 eV (77%) too low, the 5 splittings on the surface 0.29 eV (31%) too low and the 3 recombinations 0.28 eV (22%) too high. In rev-vdW-DF2, 29 differences between them of over 0.2 eV (0.87 on average) were 58% off, and 86% had the right sign. So rev-vdW-DF2 missed our pass mark (0.2 eV and 25%, with differences under 50% off and 85% right in sign). RPBE met it. Trends between faces are barely tested. No measured case had a halogen, a precursor or a large ligand, or was on Mo or a silicide.", "Against 9 binding energies of H, O and small molecules on Ru, Rh and Ir, derived from measurements, the mean absolute error was 0.33 eV (29% of the mean size) in rev-vdW-DF2, 0.49 (43%) in r²SCAN+rVV10, 0.33 (29%) in optB88-vdW and 0.29 (25%) in RPBE. In rev-vdW-DF2, all of them were too strong. RPBE's error is mostly that of NH₃ and two alkanes, which it binds too weakly or not at all. In rev-vdW-DF2, 7 differences between them of over 0.2 eV (0.61 on average) were 25% off, and 100% had the right sign. So rev-vdW-DF2 missed our pass mark (0.2 eV and 25%, with differences under 50% off and 85% right in sign). Trends between faces are barely tested. No measured case had a halogen, a precursor or a large ligand, or was on Mo or a compound."], "this_network": {"fragments": 25, "steps": {"with a saddle": 25, "with no saddle on their lowest proposed path": 1, "with an estimated top": 7, "dropped, since a fragment of theirs falls apart by itself": 1}, "layers": 6}, "how_steps_are_given": "Each functional's list is the reaction energy and the barrier (electronic, in eV), and log10 of the rate constant per second at 200, 300 and 400 °C. All are for the bare face, and count from reactants that lie apart, so crowding changes them. A rate is the constant times each reactant's coverage, and a landing's is for one site at its dose's pressure. The bonds and the prefactor are rev-vdW-DF2's, and the prefactor goes with the electronic barrier at 300 °C. The lists of fastest steps rank only scissions, chosen transfers and desorption, and not additions or most other reverse steps, which may be faster.", "cycle": {"simulation": "rev-vdW-DF2's at 400 °C", "outcome": "unlimited growth, off the film's composition", "its last cycle's balance for each Mo atom, to two figures, without traces but with side reactions, which an endless supply of gas can make huge": "1.2 MoI4(g) + 3.4 SiH4(g) → MoSi2(s) + 0.21 MoI3(g) + 1.4 SiI2(g) + 6.8 H2(g) + 0.64 I2(g) + 0.097 I(g)", "doubt": "For its gases to leave at 400 °C, the model's crowding has to weaken their binding: I2's by at least 1.7 eV and MoI3's by at least 3.1 eV. On a real face they may stay, or react in another way.", "route": "One closed route along that cycle's net flows, for one unit of MoSi2. Others run beside it, so its net reaction needn't be the balance.", "net": {"reaction": "MoI4(g) + 4 SiH4(g) → MoSi2(s) + 2 SiI2(g) + 8 H2(g)", "electronic energy, and free energy at 200, 300 and 400 °C with each gas at 1 bar, in eV": {"rev-vdW-DF2": [-1.05, -4.01, -4.56, -5.13], "r²SCAN+rVV10": [-0.12, -3.09, -3.64, -4.21], "optB88-vdW": [-0.35, -3.32, -3.87, -4.44], "RPBE": [-0.33, -3.29, -3.84, -4.41]}, "agreement": "The functionals agree on the sign at 300 °C, where they differ by up to 0.92 eV, or 23% of its mean size.", "by_other_methods": {"about": "Enthalpy at 298 K, partly from measurement. The gases and the solid's free atoms are in each method, in Gaussians, with rev-vdW-DF2's vibrations. The atoms condense by their elements' measured enthalpies of sublimation (CRC Handbook, 2000), and a compound forms from its elements in rev-vdW-DF2. It has no spin–orbit coupling, whose lowering of a heavy atom would put deposition further downhill. No rate or simulation uses it. Against the tabulated enthalpies of 12 reductions of gaseous halides and oxides by H₂, the mean absolute error was 0.46 eV (20% of the mean size) in ωB97M-V, 0.55 (23%) in ωB97M(2) and 0.35 (15%) in CCSD(T). So ωB97M-V missed our pass mark (0.5 eV and 15%). On the 26 reactions by which the slabs' methods were checked, the mean absolute error was 0.72 eV (21% of the mean size) in ωB97M-V, 0.85 (25%) in ωB97M(2) and 0.32 (9.4%) in CCSD(T). On the 3 that burn ligands, the mean absolute error was 1.68 eV (2.7% of the mean size) in ωB97M-V, 1.68 (2.7%) in ωB97M(2) and 0.32 (2.1%) in CCSD(T) (on the 1 that gave a value). No scored case had Rh or Ir.", "enthalpy_at_25_°C_eV": {"CCSD(T)": -1.64, "ωB97M-V": -1.77, "ωB97M(2)": -1.11}}}, "doses": [{"dose": "MoI4", "sum": "MoI4(g) + 4 Si* → MoSi2(s) + 2 SiI2(g)", "steps": [{"step": "MoI4(g) → MoI4*", "rev-vdW-DF2": [-3.69, 0.0, 3.5, 3.5, 3.4], "r²SCAN+rVV10": [-3.5, 0.0, 3.5, 3.5, 3.4], "optB88-vdW": [-3.6, 0.0, 3.5, 3.5, 3.4], "RPBE": [-1.73, 0.0, 3.5, 3.5, 3.4]}, {"step": "MoI4* → MoI3* + I*, with no saddle by assumption", "note": "Many starts of MoI4* fell apart as they relaxed on the learned potential PET-MAD, so the simulation lets it split and rejoin with no saddle, beside any path that has one. DFT didn't test that.", "reaction_energy_eV": {"rev-vdW-DF2": -2.36, "r²SCAN+rVV10": -2.5, "optB88-vdW": -2.23, "RPBE": -2.15}}, {"step": "MoI3* → MoI2* + I*", "rev-vdW-DF2": [-0.49, 0.33, 8.7, 9.3, 9.7], "r²SCAN+rVV10": [-0.56, 0.3, 9.0, 9.6, 10.0], "optB88-vdW": [-0.47, 0.35, 8.4, 9.1, 9.6], "RPBE": [-0.35, 0.38, 8.1, 8.8, 9.3], "bonds_at_the_saddle": "Mo–I 4.11 Å", "log10_prefactor": 12.2}, {"step": "MoI2* → MoI* + I*", "rev-vdW-DF2": [0.6, 1.5, -3.3, -0.5, 1.5], "r²SCAN+rVV10": [0.64, 1.58, -4.1, -1.2, 0.9], "optB88-vdW": [0.56, 1.46, -2.9, -0.2, 1.8], "RPBE": [0.49, 1.24, -0.5, 1.8, 3.4], "bonds_at_the_saddle": "Mo–I 4.02 Å", "log10_prefactor": 12.7}, {"step": "MoI* → Mo* + I*", "rev-vdW-DF2": [0.61, 1.25, -0.4, 1.9, 3.5], "r²SCAN+rVV10": [0.68, 1.43, -2.3, 0.3, 2.2], "optB88-vdW": [0.58, 1.16, 0.5, 2.6, 4.1], "RPBE": [0.54, 1.29, -0.9, 1.5, 3.2], "bonds_at_the_saddle": "Mo–I 3.61 Å", "log10_prefactor": 12.8}, {"step": "Si* + I* → SiI*", "times": "2", "rev-vdW-DF2": [0.4, 0.86, 3.4, 5.0, 6.2], "r²SCAN+rVV10": [0.39, 1.0, 1.9, 3.8, 5.1], "optB88-vdW": [0.33, 0.75, 4.6, 6.0, 7.0], "RPBE": [0.23, 0.89, 3.1, 4.8, 5.9], "bonds_at_the_saddle": "Si–I 4.07 Å", "log10_prefactor": 12.6}, {"step": "SiI* + I* → SiI2*", "times": "2", "rev-vdW-DF2": [0.65, 0.95, 2.5, 4.3, 5.5], "r²SCAN+rVV10": [0.7, 1.04, 1.6, 3.5, 4.9], "optB88-vdW": [0.6, 0.92, 2.8, 4.5, 5.7], "RPBE": [0.59, 0.9, 3.0, 4.7, 5.9], "bonds_at_the_saddle": "Si–I 2.77 Å", "log10_prefactor": 12.6}, {"step": "SiI2* → SiI2(g)", "times": "2", "rev-vdW-DF2": [2.82, 2.82, -11.7, -6.7, -3.1], "r²SCAN+rVV10": [3.13, 3.13, -15.0, -9.4, -5.4], "optB88-vdW": [2.81, 2.81, -11.6, -6.6, -3.1], "RPBE": [1.84, 1.84, -1.2, 2.0, 4.2], "log10_prefactor": 18.1}, {"step": "Mo* → Mo(s)", "reaction_energy_eV": {"rev-vdW-DF2": -1.62, "r²SCAN+rVV10": -1.6, "optB88-vdW": -1.6, "RPBE": -1.41}}, {"step": "1/2 Mo(s) + Si* → 1/2 MoSi2(s)", "times": "2", "reaction_energy_eV": {"rev-vdW-DF2": -0.9, "r²SCAN+rVV10": -0.98, "optB88-vdW": -0.83, "RPBE": -0.88}}]}, {"dose": "SiH4", "sum": "4 SiH4(g) → 8 H2(g) + 4 Si*", "steps": [{"step": "SiH4(g) → SiH4*", "times": "4", "rev-vdW-DF2": [-1.12, 0.0, 5.2, 5.1, 5.1], "r²SCAN+rVV10": [-1.26, 0.0, 5.2, 5.1, 5.1], "optB88-vdW": [-1.0, 0.0, 5.2, 5.1, 5.1], "RPBE": [-0.52, 0.0, 5.2, 5.1, 5.1]}, {"step": "SiH4* → SiH3* + H*, with no saddle by assumption", "times": "4", "note": "Many starts of SiH4* fell apart as they relaxed on the learned potential PET-MAD, so the simulation lets it split and rejoin with no saddle, beside any path that has one. DFT didn't test that.", "reaction_energy_eV": {"rev-vdW-DF2": -0.72, "r²SCAN+rVV10": -0.73, "optB88-vdW": -0.76, "RPBE": -0.71}}, {"step": "SiH3* → SiH2* + H*", "times": "4", "rev-vdW-DF2": [0.0, 0.61, 6.9, 7.9, 8.7], "r²SCAN+rVV10": [0.0, 0.59, 7.1, 8.1, 8.8], "optB88-vdW": [0.0, 0.64, 6.5, 7.6, 8.4], "RPBE": [0.01, 0.56, 7.4, 8.3, 9.0], "bonds_at_the_saddle": "Si–H 1.83 Å", "log10_prefactor": 13.3}, {"step": "SiH2* → SiH* + H*", "times": "4", "rev-vdW-DF2": [-0.3, 0.32, 9.5, 10.0, 10.4], "r²SCAN+rVV10": [-0.38, 0.19, 10.9, 11.2, 11.4], "optB88-vdW": [-0.24, 0.39, 8.8, 9.4, 9.9], "RPBE": [-0.25, 0.24, 10.3, 10.7, 10.9], "bonds_at_the_saddle": "Si–H 1.88 Å", "log10_prefactor": 12.8}, {"step": "SiH* → Si* + H*", "times": "4", "rev-vdW-DF2": [0.0, 0.35, 9.8, 10.4, 10.8], "r²SCAN+rVV10": [0.0, 0.4, 9.2, 9.9, 10.4], "optB88-vdW": [0.08, 0.36, 9.7, 10.3, 10.7], "RPBE": [-0.04, 0.26, 10.7, 11.2, 11.5], "bonds_at_the_saddle": "Si–H 2.01 Å", "log10_prefactor": 13.5}, {"step": "2 H* → H2*", "times": "8", "note": "Its top is the highest of several saddles.", "rev-vdW-DF2": [1.01, 1.18, 2.1, 4.3, 6.0], "r²SCAN+rVV10": [1.17, 1.29, 0.9, 3.4, 5.2], "optB88-vdW": [0.96, 1.14, 2.5, 4.7, 6.3], "RPBE": [0.86, 1.11, 2.8, 5.0, 6.5], "bonds_at_the_saddle": "H–H 0.76 Å", "log10_prefactor": 14.8}, {"step": "H2* → H2(g)", "times": "8", "rev-vdW-DF2": [0.06, 0.06, 11.4, 11.4, 11.3], "r²SCAN+rVV10": [0.05, 0.05, 11.5, 11.4, 11.4], "optB88-vdW": [0.07, 0.07, 11.3, 11.2, 11.2], "RPBE": [-0.01, 0.0, 12.2, 12.0, 11.8], "log10_prefactor": 11.9}]}]}, "competing_reactions": {"fastest_steps_of_each_reactant_and_ligand": {"MoI4*": [{"step": "MoI4* → MoI3* + I*, with no saddle by assumption", "values": "as above"}, {"step": "MoI4* → MoI3* + I*", "note": "Its top isn't a converged saddle, but is held where a learned potential's was.", "rev-vdW-DF2": [-2.36, 0.34, 8.6, 9.3, 9.7], "r²SCAN+rVV10": [-2.5, 0.21, 10.0, 10.4, 10.7], "optB88-vdW": [-2.23, 0.42, 7.8, 8.5, 9.1], "RPBE": [-2.15, 0.61, 5.8, 6.9, 7.7], "log10_prefactor": 12.3}, {"step": "MoI4* + Si* → MoI3* + SiI*", "rev-vdW-DF2": [-1.96, 7.6, 8.5, 9.2], "r²SCAN+rVV10": [-2.11, 0.64, 6.2, 7.4, 8.2], "optB88-vdW": [-1.9, 0.44, 8.4, 9.2, 9.7], "RPBE": [-1.92, 0.52, 7.4, 8.4, 9.1], "bonds_at_the_saddle": "Mo–I 3.89 Å, I–Si 2.73 Å", "log10_prefactor": 13.0}, {"step": "MoI4* → MoI4(g)", "rev-vdW-DF2": [3.69, 3.69, -19.8, -13.1, -8.5], "r²SCAN+rVV10": [3.5, 3.5, -17.7, -11.4, -7.0], "optB88-vdW": [3.6, 3.6, -18.7, -12.3, -7.7], "RPBE": [1.73, 1.73, 1.1, 4.1, 6.2], "log10_prefactor": 19.4}], "SiH4*": [{"step": "SiH4* → SiH3* + H*, with no saddle by assumption", "values": "as above"}, {"step": "SiH4* → SiH3* + H*", "note": "Its top isn't a converged saddle, but is held where a learned potential's was.", "rev-vdW-DF2": [-0.72, 0.2, 10.9, 11.3, 11.6], "r²SCAN+rVV10": [-0.73, 0.23, 10.6, 11.1, 11.4], "optB88-vdW": [-0.76, 0.16, 11.4, 11.7, 11.9], "RPBE": [-0.71, 0.22, 10.7, 11.1, 11.4], "log10_prefactor": 13.1}, {"step": "SiH4* → SiH4(g)", "rev-vdW-DF2": [1.12, 1.12, 4.3, 6.3, 7.6], "r²SCAN+rVV10": [1.26, 1.26, 2.8, 5.1, 6.6], "optB88-vdW": [1.0, 1.0, 5.6, 7.3, 8.5], "RPBE": [0.52, 0.52, 10.7, 11.6, 12.2], "log10_prefactor": 16.1}]}, "the_precursor_alone": {"about": "One dose and purge of the precursor on the clean face at 400 °C, in rev-vdW-DF2's simulation.", "gases_given_off_less_taken_up_per_nm2": {"MoI4(g)": -2.7, "I2(g)": 1.6, "I(g)": 0.066, "MoI3(g)": 0.053}, "left_on_each_nm2": {"MoI3*": 2.2, "MoI2*": 0.45}, "doubt": "For its gases to leave at 400 °C, the model's crowding has to weaken their binding: I2's by at least 1.7 eV. On a real face they may stay, or react in another way.", "one_of_its_routes": "MoI4(g) → MoI3* + 1/2 I2(g)", "steps": [{"step": "MoI4(g) → MoI4*", "values": "as above"}, {"step": "MoI4* → MoI3* + I*, with no saddle by assumption", "values": "as above"}, {"step": "2 I* → I2(g)", "times": "1/2", "note": "No minimum was found for I2*, whose pieces stand for it.", "rev-vdW-DF2": [3.96, 3.96, -25.6, -18.4, -13.4], "r²SCAN+rVV10": [4.2, 4.2, -28.1, -20.5, -15.1], "optB88-vdW": [3.96, 3.96, -25.6, -18.4, -13.4], "RPBE": [2.94, 2.94, -14.7, -9.4, -5.7], "log10_prefactor": 16.4}]}, "by_thermodynamics": {"about": "Each reactant's most favourable overall reaction by itself or with the film, whatever its rate, among the calculated solids and this network's gases, by rev-vdW-DF2's free energy at 300 °C.", "MoI4": {"reaction": "1/11 Mo5Si3(s) + MoI4(g) → 16/11 MoI2(s) + 3/11 SiI4(g)", "electronic energy, and free energy at 200, 300 and 400 °C with each gas at 1 bar, in eV": {"rev-vdW-DF2": [-2.13, -1.23, -1.05, -0.87], "r²SCAN+rVV10": [-1.99, -1.08, -0.91, -0.73], "optB88-vdW": [-2.21, -1.3, -1.12, -0.95], "RPBE": [-0.81, 0.1, 0.27, 0.45]}, "agreement": "The functionals disagree on the sign at 300 °C, where they differ by up to 1.39 eV, or 166% of its mean size."}, "SiH4": {"reaction": "1/7 Mo5Si3(s) + SiH4(g) → 5/7 MoSi2(s) + 2 H2(g)", "electronic energy, and free energy at 200, 300 and 400 °C with each gas at 1 bar, in eV": {"rev-vdW-DF2": [-0.77, -1.26, -1.35, -1.44], "r²SCAN+rVV10": [-0.77, -1.25, -1.34, -1.44], "optB88-vdW": [-0.55, -1.04, -1.13, -1.22], "RPBE": [-0.56, -1.04, -1.13, -1.23]}, "agreement": "The functionals agree on the sign at 300 °C, where they differ by up to 0.22 eV, or 18% of its mean size."}}, "decomposition_in_the_gas": {"method": "Single points in Gaussian bases in our DFT code, on PBE0-D3(BJ) structures, for the single steps that a search with the learned potential OrbMol-v2 found likeliest. Saddles have transition-state theory's rates, and bonds that break without one a ceiling, from rejoining at every collision. The rates are for 10 Pa of the vapour in 100 Pa of N2, and are forward ones alone, so less is lost where the products rejoin. Surfaces, chains and routes of several steps aren't counted, and can be far faster. Against 5 measured rates of silanes' and aluminium alkyls' eliminations at high pressure, the rates were off by a mean factor of 18.1 in ωB97M-V, 19.8 in PBE0-D3(BJ) and 86.0 in r²SCAN-D4. As free-energy barriers, in ωB97M-V, 8 differences between them of over 0.2 eV (0.68 on average) were 29% off, and 100% had the right sign. So ωB97M-V missed our pass mark (tenfold, with differences under 50% off and 85% right in sign). No transition metal's rate was checked, nor the slowing at low pressure. These rates aren't in the simulation.", "MoI4": {"fastest_at_400_°C": "MoI4 → MoI3 + I", "doubts": ["Some of these results are doubtful; see the notes after them."], "log10 of a ceiling on the calculated channels' forward rate per second at 200, 300 and 400 °C": {"ωB97M-V": [-5.8, -2.7, -0.6], "PBE0-D3(BJ)": [-8.7, -5.0, -2.5], "r²SCAN-D4": [-10.2, -6.2, -3.5], "ωB97M(2)": [-9.8, -5.8, -3.2], "CCSD(T)": [-8.4, -4.8, -2.3]}, "notes_on_the_results": {"doubts": ["ωB97M-V's energy of MoI4 → MoI3 + I is 27 kJ/mol below CCSD(T)'s 251 (both electronic), so the main value is unsure."]}}, "SiH4": {"fastest_at_400_°C": "SiH4 → SiH2 + H2", "doubts": ["This molecule is one of the check's. At 837 °C and high pressure, ωB97M-V's rate for single molecules is 7.4 times too slow."], "log10 of the calculated channels' forward rate per second at 200, 300 and 400 °C": {"ωB97M-V": [-13.9, -9.4, -6.3], "PBE0-D3(BJ)": [-14.8, -10.2, -6.9], "r²SCAN-D4": [-15.2, -10.5, -7.2], "ωB97M(2)": [-14.9, -10.2, -7.0], "CCSD(T)": [-14.4, -9.8, -6.7]}}}}, "simulated_growth": {"about": "Simulated every 25 °C. Growth is the metal's atoms a nm² in the last cycle, and counts from 0.15. It's unlimited, as in chemical vapour deposition, if it's over 30 or if a dose of the precursor by itself still deposits over a quarter as much after 200 to 1,900 s of it, on the shared steps, which lack any traps or routes that this cycle's add. That deposit may then still be changing, by tenfold or more. What one reactant deposits otherwise is named at about that share, and etching is a net loss of the metal. Such rates assume an endless supply of gas. Self-limited growth needn't be saturated, since the cycle may clear the residues that stop a reactant by itself. A window is where growth is self-limited, the metal's share of the deposit is within 9 at.% of the film's, the precursor doesn't go on depositing with its residues, and no foreign solid is named. One is named only if it's favoured at the end of every dose (in unlimited growth, of the precursor's), among the elements and the incomplete set of compounds, nearly all binary, that were calculated. The face also has to hold over one atom a nm² of each of its foreign elements, even if only in whole ligands, so a solid may be favoured within a window too. Of several, the one that gains most for each of its atoms is named, though another may be more stable. Where the cycles swing, and no solid passes that test in all of them, one that passes it in over half of them is named. Wherever growth passed those tests as self-limited, up to five cycles were also run with the precursor's dose 100 times as long, and likewise with that of any co-reactant with Al or Zn. The precursor's part of a deposit is its metal, and that co-reactant's is all the rest. Unless that part was then under 4.5 atoms a nm², or under 7.5 times the usual growth, whole runs followed with the dose 10 and 100 times as long, and one that swings gives its mean. A rise from one length to the next is steep if each usual dose's length adds over 0.15 atoms a nm², and over a quarter of the usual growth. Growth doesn't count as self-limited where that part passes 45 atoms a nm² (80 for the precursor on a metal, with a co-reactant of Si or B, or with one of Al or Zn where the precursor alone deposits under 0.15) with or after a steep rise, even if it then levels off. Where the hundredfold dose gave under 45, but over 13.5 and over 22.5 times the usual growth, a dose 1,000 times as long was run too, which counts only if its own rise is steep. All those runs start from the clean face, which a longer dose can poison sooner, so a rise can be missed. The amounts are given up to 400 °C, and not for the further runs. All four functionals put every checked deposition from a halide, a carbonyl or RuO4 too far uphill, by about half of its enthalpy's mean size, so a lack of growth, or etching, may be false even where they agree.", "doubt": "Any metal from the precursor by itself grows at this compound face's rates, though it would soon cover the face, so such growth may be false. MoI3 leaves as fast as its vapour pressure in the model allows at 400 to 500 °C in rev-vdW-DF2; 425 to 550 °C in r²SCAN+rVV10; 425 to 525 °C in optB88-vdW. That rate is an upper bound, and the pressure can be several powers of ten off, so any etching, onset or end of growth there is unsure. In rev-vdW-DF2 MoI4's dose is over 10,000 times its vapour pressure at 50 to 75 °C, so it would probably just condense there. The model doesn't let it, so any growth there may be false. Growth counts as self-limited at 525 to 550 °C in r²SCAN+rVV10, though it's unlimited at a lower temperature. Only thresholds tell the two apart, so it may still rise in step with the dose.", "rev-vdW-DF2": {"outcomes": {"50 to 375 °C": "no growth of Mo5Si3", "400 to 650 °C": "unlimited growth, off the film's composition"}, "°C": [100, 150, 200, 250, 300, 350, 400], "Mo in a cycle": [0, 0, 0, 0, 0, 0.014, 0.25], "Si in a cycle": [0, 0, 0, 0, 0, 0.028], "Mo from the precursor alone": [0, 0, 0, 0, 0, 0.011, 0.13], "at_375_°C_where_the_cycles_give_no_growth": {"left_on_each_nm2": {"Si*": 18, "MoI3*": 2.0, "MoI2*": 0.67}, "most_limiting_step": "MoI* → Mo* + I*, in the dose and purge of MoI4. Its barrier on the bare face is 1.25 eV. Made ten times faster both ways, it raises the growth a few cycles later from 0.046 to 0.23, the most of 12 tried that pile up no residue. Over the last 20 of 200 more cycles the mean growth is 0.23 with that haste, and 0.046 without. It makes a bare adatom, which real growth may not need."}}, "r²SCAN+rVV10": {"outcomes": {"50 to 450 °C": "no growth of Mo5Si3", "475 to 500 °C": "unlimited growth, off the film's composition", "525 to 550 °C": "self-limited growth, off the film's composition", "575 to 650 °C": "unlimited growth, off the film's composition"}, "°C": [100, 150, 200, 250, 300, 350, 400], "Mo in a cycle": [0, 0, 0, 0, 0, 0, 0.0085], "Si in a cycle": [0, 0, 0, 0, 0, 0, 0.017], "Mo from the precursor alone": [0, 0, 0, 0, 0, 0, 0], "at_400_°C_where_the_cycles_give_no_growth": {"left_on_each_nm2": {"Si*": 18, "MoI2*": 1.5, "MoI3*": 1.2}, "most_limiting_step": "I* → I(g), in the dose and purge of MoI4. Its barrier on the bare face is 3.14 eV. Made ten times faster both ways, it raises the growth a few cycles later from 0.0085 to 0.027, the most of 12 tried that pile up no residue. Over the last 20 of 200 more cycles the mean growth is 0.029 with that haste, and 0.0085 without."}}, "optB88-vdW": {"outcomes": {"50 to 375 °C": "no growth of Mo5Si3", "400 to 500 °C": "unlimited growth, off the film's composition", "525 to 550 °C": "unlimited growth, off the film's composition; a dose converts or removes nearly all of the main solid within reach, so the amounts may depend on that assumed depth", "575 to 650 °C": "unlimited growth, off the film's composition"}, "°C": [100, 150, 200, 250, 300, 350, 400], "Mo in a cycle": [0, 0, 0, 0, 0, 0.018, 0.27], "Si in a cycle": [0, 0, 0, 0, 0, 0.035, 0.54], "Mo from the precursor alone": [0, 0, 0, 0, 0, 0.016, 0.17], "at_375_°C_where_the_cycles_give_no_growth": {"left_on_each_nm2": {"Si*": 18, "MoI3*": 2.1, "I*": 0.056}, "most_limiting_step": "MoI* → Mo* + I*, in the dose and purge of MoI4. Its barrier on the bare face is 1.16 eV. Made ten times faster both ways, it raises the growth a few cycles later from 0.083 to 0.23, the most of 13 tried that pile up no residue. Over the last 20 of 200 more cycles the mean growth is 0.23 with that haste, and 0.083 without. It makes a bare adatom, which real growth may not need."}}, "RPBE": {"outcomes": {"50 to 325 °C": "no growth of Mo5Si3", "350 to 450 °C": "unlimited growth, off the film's composition", "475 °C": "unlimited growth, off the film's composition; a dose converts or removes nearly all of the main solid within reach, so the amounts may depend on that assumed depth", "500 to 650 °C": "unlimited growth, off the film's composition"}, "°C": [100, 150, 200, 250, 300, 350, 400], "Mo in a cycle": [0, 0, 0, 0, 0.013, 0.38, 4.1], "Si in a cycle": [0, 0, 0, 0, 0.026, 0.77, 8.3], "Mo from the precursor alone": [0, 0, 0, 0, 0.006, 0.16, 2.3], "where_the_layer_swings_from_cycle_to_cycle_so_that_the_last_ones'_mean_is_given": "400 °C", "at_325_°C_where_the_cycles_give_no_growth": {"left_on_each_nm2": {"Si*": 18, "MoI2*": 2.4, "MoI3*": 0.34, "I*": 0.068}, "most_limiting_step": "MoI* → Mo* + I*, in the dose and purge of MoI4. Its barrier on the bare face is 1.29 eV. Made ten times faster both ways, it raises the growth a few cycles later from 0.072 to 0.37, the most of 16 tried that pile up no residue. Over the last 20 of 200 more cycles the mean growth is 0.37 with that haste, and 0.072 without. It makes a bare adatom, which real growth may not need."}}, "rev-vdW-DF2, if every adsorbate crowds every other": {"50 to 650 °C": "no growth of Mo5Si3"}, "rev-vdW-DF2, if a metal atom can join or leave the film with one halogen, as at a kink": {"50 to 275 °C": "no growth of Mo5Si3", "300 to 350 °C": "self-limited growth, off the film's composition", "375 °C": "growth, off the film's composition; the deposit rises steeply with a longer dose of MoI4, to several layers", "400 °C": "unlimited growth, off the film's composition", "425 to 450 °C": "unlimited growth, off the film's composition; a dose converts or removes nearly all of the main solid within reach, so the amounts may depend on that assumed depth", "475 to 650 °C": "unlimited growth, off the film's composition"}}, "one_simulated_cycle": {"about": "Cycle 6 of rev-vdW-DF2's simulation at 400 °C, on each nm². Only the largest amounts are given.", "doses": [{"dose": "MoI4", "gases_given_off_less_taken_up": {"SiI2(g)": 0.36, "MoI4(g)": -0.31, "I2(g)": 0.16, "MoI3(g)": 0.054, "I(g)": 0.021}, "left_after_its_purge": {"Si*": 17, "MoI2*": 1.4, "MoI3*": 1.2, "I*": 0.098}, "change_in_solids": {"MoSi2(s)": 0.23}}, {"dose": "SiH4", "gases_given_off_less_taken_up": {"H2(g)": 1.7, "SiH4(g)": -0.87}, "left_after_its_purge": {"Si*": 18, "MoI2*": 1.4, "MoI3*": 1.2, "I*": 0.14}, "change_in_solids": {"MoSi2(s)": 0.025}}]}, "simulated_window_up_to_400_°C": {"rev-vdW-DF2": "none", "r²SCAN+rVV10": "none", "optB88-vdW": "none", "RPBE": "none", "agreement": "No functional has one.", "rev-vdW-DF2, if every adsorbate crowds every other": "none", "rev-vdW-DF2, if a metal atom can join or leave the film with one halogen, as at a kink": "none"}}